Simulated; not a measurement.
{"formula": "La4RhPtAu2", "space_group": "P2/m", "property": "plasma frequency and Fermi velocity", "method": {"name": "r²SCAN", "program": "The DFT code and BoltzTraP2 26.3.1", "known_error": "In our tests on 28 metals, its plasma frequencies missed the measured ones by 13% in the median and were mostly too high, most of all in the magnets Fe and FeSn, at 1.7 and 2.6 times the measured."}, "notes": ["BoltzTraP2 interpolated the bands from 14570 irreducible k-points. The sums over the Fermi surface are at 300 K, without spin–orbit coupling. The plasma frequency is Drude's, unscreened. All electrons are taken to have one mean free path λ, which isn't calculated. Correlations that make electrons heavier are left out."], "structure": {"cell": {"a": 7.374, "b": 4.256, "c": 7.589, "beta": 108.93}, "sites": [["La", "2m", 0.2521, 0, 0.773], ["La", "2n", 0.2364, 0.5, 0.2251], ["Rh", "1a", 0, 0, 0], ["Pt", "1e", 0.5, 0.5, 0], ["Au", "1f", 0, 0.5, 0.5], ["Au", "1g", 0.5, 0, 0.5]], "relaxed_in": "r²SCAN", "starting_structure": "a calculated one from the Alexandria database"}, "values": {"plasma_frequency_eV": 3.7, "rms_fermi_velocity_1e5_m_per_s": 5.17, "resistivity_times_mean_free_path_1e-16_ohm_m2": 19.9, "lowest_plasma_frequency_eV": 3.42, "highest_plasma_frequency_eV": 4.08, "resistivity_times_mean_free_path_along_best_axis_1e-16_ohm_m2": 16.6, "resistivity_times_mean_free_path_along_worst_axis_1e-16_ohm_m2": 23.0}, "ground_state": {"method": "r²SCAN", "program": "dft", "energy_above_hull_meV_per_atom": 37, "magnetic_order": "none"}, "notes_on_the_results": {"notes": ["The plasma frequency is 4.08 eV at 5° from the normal to the ab plane, 3.58 at 5° from a and 3.42 along b, with a root mean square of 3.70. On their own k-mesh, these sums have 0.55 states per eV and atom at the Fermi level.", "The resistivity times λ is 16.6 × 10⁻¹⁶ Ω m² at 5° from the normal to the ab plane, 21.3 at 5° from a and 23.0 along b, with a harmonic mean of 19.9."]}, "run_times": {"this_property": ["r²SCAN single point with band energies, 26 runs (8 atoms, 224 k-points): from 13 s (bands at 100 k-points) to 58 s (bands at 1,215 k-points) on 16 vCPUs (AMD EPYC), summing to 14 min.", "BoltzTraP2, band interpolation and Boltzmann transport, 4 runs (8 atoms, 6 bands): from 5 s (100 irreducible k-points) to 26 s (1,853 irreducible k-points) on 4 vCPUs (AMD EPYC), summing to 44 s.", "BoltzTraP2, band interpolation and Boltzmann transport, 2 runs (8 atoms, 6 bands): 61 s (5,187 irreducible k-points) and 12 min (14,570 irreducible k-points) on 32 vCPUs.", "Together these used 11 vCPU-hours."]}}